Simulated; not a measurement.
{"formula": "Mn4SnO8", "space_group": "C2/m", "property": "infrared spectrum", "method": {"name": "r²SCAN+U (U = 1.7 eV on Mn), from the harmonic vibrations at Γ and the Born charges, with those charges from Berry phases, and with the electronic permittivity in HSE06", "program": "dft", "known_error": "In our tests of r²SCAN on 200 measured infrared and Raman lines of 41 crystals, half of the frequencies were within 1.6% and nine in ten within 7%, soft ones worst, but no intensity was compared with a measurement; none of those tests was on a magnet."}, "notes": ["In our tests HSE06's electronic permittivity was 5% below the measured one in MnO, and 7 to 25% below PBEsol+U's in four oxides.", "By symmetry, the optical modes are 10Ag + 8Bg, seen in Raman spectra alone; and 7Au + 11Bu, seen in infrared spectra alone.", "Only a few kinds of bond are examined in naming a mode's motion, so it may also stretch others.", "The magnetic order has less symmetry than the atoms, and the modes are averaged over its domains, so any splitting that it causes is left out.", "The lines are at their harmonic, transverse frequencies. Stability away from Γ wasn't calculated. Intensities are areas, averaged over directions and for a mole of the formula as it's written. A relative one has the largest as 100, and is null where symmetry forbids the line. Brackets give the direction of the field that is absorbed. Only the main shares of the kinetic energy are given.", "The values leave out spin–orbit coupling.", "The remaining notes are on the crystal's structure and ground state.", "In our tests on oxides, the gap in r²SCAN with a U missed measured ones by 0.5 eV on average, and was about as often too wide as too narrow.", "r²SCAN+U can choose the wrong magnetic order, or give one to a crystal that really has none."], "caution": "The crystal's structure or ground state is in some doubt; see the notes after the results.", "structure": {"cell": {"a": 10.165, "b": 5.627, "c": 5.558, "beta": 91.45}, "sites": [["Mn", "4g", 0, 0.2591, 0], ["Mn", "4i", 0.283, 0, 0.443], ["Sn", "2c", 0, 0, 0.5], ["O", "4i", -0.0836, 0, 0.1664], ["O", "4i", 0.5901, 0, 0.84], ["O", "8j", 0.1425, 0.233, 0.3773]], "relaxed_in": "r²SCAN+U (U = 1.7 eV on Mn)", "starting_structure": "a calculated one from the Alexandria database"}, "values": {"infrared_active_lines": 18, "strongest_line_cm-1": 479, "its_intensity_km_per_mol": 3700, "total_intensity_km_per_mol": 9799, "highest_polar_longitudinal_frequency_cm-1": 745, "lines": [{"frequency_cm-1": 87, "symmetry": "Bu (⊥ b)", "relative_intensity": 4, "raman_active": false, "kinetic_energy": "Mn 72%, O 16%"}, {"frequency_cm-1": 104, "symmetry": "Bg", "relative_intensity": null, "raman_active": true, "kinetic_energy": "Mn 97%"}, {"frequency_cm-1": 129, "symmetry": "Au (∥ b)", "relative_intensity": 1, "raman_active": false, "kinetic_energy": "Mn 59%, O 24%, Sn 16%"}, {"frequency_cm-1": 162, "symmetry": "Bu (⊥ b)", "relative_intensity": 2, "raman_active": false, "kinetic_energy": "Sn 40%, Mn 36%, O 24%"}, {"frequency_cm-1": 177, "symmetry": "Ag", "relative_intensity": null, "raman_active": true, "kinetic_energy": "O 52%, Mn 48%"}, {"frequency_cm-1": 184, "symmetry": "Au (∥ b)", "relative_intensity": 0, "raman_active": false, "kinetic_energy": "Sn 48%, Mn 37%, O 15%"}, {"frequency_cm-1": 225, "symmetry": "Ag", "relative_intensity": null, "raman_active": true, "kinetic_energy": "Mn 53%, O 47%"}, {"frequency_cm-1": 235, "symmetry": "Bu (⊥ b)", "relative_intensity": 4, "raman_active": false, "kinetic_energy": "O 43%, Mn 33%, Sn 24%"}, {"frequency_cm-1": 254, "symmetry": "Bg", "relative_intensity": null, "raman_active": true, "kinetic_energy": "Mn 75%, O 25%"}, {"frequency_cm-1": 255, "symmetry": "Bu (⊥ b)", "relative_intensity": 11, "raman_active": false, "kinetic_energy": "O 54%, Mn 32%"}, {"frequency_cm-1": 271, "symmetry": "Ag", "relative_intensity": null, "raman_active": true, "kinetic_energy": "Mn 86%"}, {"frequency_cm-1": 273, "symmetry": "Bg", "relative_intensity": null, "raman_active": true, "kinetic_energy": "O 89%"}, {"frequency_cm-1": 292, "symmetry": "Bu (⊥ b)", "relative_intensity": 2, "raman_active": false, "kinetic_energy": "Mn 43%, O 32%, Sn 24%"}, {"frequency_cm-1": 333, "symmetry": "Bg", "relative_intensity": null, "raman_active": true, "kinetic_energy": "Mn 72%, O 28%"}, {"frequency_cm-1": 349, "symmetry": "Au (∥ b)", "relative_intensity": 1, "raman_active": false, "kinetic_energy": "O 92%"}, {"frequency_cm-1": 363, "symmetry": "Ag", "relative_intensity": null, "raman_active": true, "kinetic_energy": "O 92%"}, {"frequency_cm-1": 370, "symmetry": "Ag", "relative_intensity": null, "raman_active": true, "kinetic_energy": "Mn 51%, O 49%"}, {"frequency_cm-1": 421, "symmetry": "Au (∥ b)", "relative_intensity": 20, "raman_active": false, "kinetic_energy": "O 87%", "motion": "stretches Mn–O"}, {"frequency_cm-1": 423, "symmetry": "Bu (⊥ b)", "relative_intensity": 28, "raman_active": false, "kinetic_energy": "O 78%"}, {"frequency_cm-1": 443, "symmetry": "Bg", "relative_intensity": null, "raman_active": true, "kinetic_energy": "O 76%, Mn 24%", "motion": "stretches Mn–O"}, {"frequency_cm-1": 453, "symmetry": "Bu (⊥ b)", "relative_intensity": 4, "raman_active": false, "kinetic_energy": "O 81%", "motion": "stretches Mn–O"}, {"frequency_cm-1": 460, "symmetry": "Ag", "relative_intensity": null, "raman_active": true, "kinetic_energy": "O 74%, Mn 26%"}, {"frequency_cm-1": 467, "symmetry": "Bg", "relative_intensity": null, "raman_active": true, "kinetic_energy": "O 95%", "motion": "stretches Mn–O"}, {"frequency_cm-1": 479, "symmetry": "Au (∥ b)", "relative_intensity": 100, "raman_active": false, "kinetic_energy": "O 82%", "motion": "stretches Mn–O"}, {"frequency_cm-1": 497, "symmetry": "Ag", "relative_intensity": null, "raman_active": true, "kinetic_energy": "O 94%", "motion": "stretches Mn–O"}, {"frequency_cm-1": 502, "symmetry": "Bu (⊥ b)", "relative_intensity": 22, "raman_active": false, "kinetic_energy": "O 61%, Mn 35%", "motion": "stretches Mn–O"}, {"frequency_cm-1": 514, "symmetry": "Bg", "relative_intensity": null, "raman_active": true, "kinetic_energy": "O 94%", "motion": "stretches Mn–O"}, {"frequency_cm-1": 538, "symmetry": "Au (∥ b)", "relative_intensity": 15, "raman_active": false, "kinetic_energy": "O 76%, Mn 23%", "motion": "stretches Mn–O"}, {"frequency_cm-1": 552, "symmetry": "Bg", "relative_intensity": null, "raman_active": true, "kinetic_energy": "O 90%", "motion": "stretches Mn–O"}, {"frequency_cm-1": 577, "symmetry": "Bu (⊥ b)", "relative_intensity": 4, "raman_active": false, "kinetic_energy": "O 89%"}, {"frequency_cm-1": 587, "symmetry": "Ag", "relative_intensity": null, "raman_active": true, "kinetic_energy": "O 86%", "motion": "stretches Mn–O"}, {"frequency_cm-1": 614, "symmetry": "Au (∥ b)", "relative_intensity": 6, "raman_active": false, "kinetic_energy": "O 96%", "motion": "stretches Mn–O"}, {"frequency_cm-1": 633, "symmetry": "Bu (⊥ b)", "relative_intensity": 10, "raman_active": false, "kinetic_energy": "O 87%", "motion": "stretches Mn–O"}, {"frequency_cm-1": 655, "symmetry": "Ag", "relative_intensity": null, "raman_active": true, "kinetic_energy": "O 98%", "motion": "stretches Mn–O"}, {"frequency_cm-1": 659, "symmetry": "Bu (⊥ b)", "relative_intensity": 29, "raman_active": false, "kinetic_energy": "O 80%, Mn 20%", "motion": "stretches Mn–O"}, {"frequency_cm-1": 674, "symmetry": "Ag", "relative_intensity": null, "raman_active": true, "kinetic_energy": "O 94%", "motion": "stretches Mn–O"}]}, "ground_state": {"method": "r²SCAN+U", "program": "dft", "energy_above_hull_meV_per_atom": 92, "magnetic_order": "antiferromagnetic"}, "notes_on_the_results": {"notes": ["The Born charges, as means over directions and each element's atoms, are 3.11 for Mn, 4.19 for Sn and −2.08 for O. A line's dipole needn't follow from the mean Born charges, since their principal values run from 1.87 to 4.70 for Mn and from −3.02 to −0.99 for O.", "The remaining notes are on the crystal's structure and ground state.", "The crystal's relaxation moved far from the starting structure.", "In its magnetic order, a distortion strains the crystal by up to 0.2%, which is averaged out in the structure that is given."]}, "run_times": {"this_property": ["r²SCAN+U finite-difference Γ-point phonons with their ground state (13 atoms, 120 k-points, spin-polarised): 13 min on 16 vCPUs (Intel Xeon).", "r²SCAN+U single point with Berry-phase polarisation, 40 runs (13 atoms, 150 k-points, spin-polarised): 10 to 46 s each on 16 vCPUs, summing to 16 min.", "HSE06 single point (13 atoms, 36 k-points, spin-polarised): 2.2 min on 16 vCPUs (Intel Xeon).", "HSE06 DFPT permittivity and Born charges with their ground state (13 atoms, 36 k-points, further k-points of its own for the field's response, spin-polarised): 4.9 min on 16 vCPUs (AMD EPYC).", "Together these used 9.6 vCPU-hours."]}}